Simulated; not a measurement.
{"property": "XPS core-level shifts at a defect", "host": "rutile GeO₂", "formula": "GeO2", "space_group": "P4_2/mnm", "defect": "a vacancy of Ge next to an interstitial H", "symbol": "v_Ge–H_i(-3)", "charge": -3, "series": ["Core-level shifts of the host's atoms around an interstitial guest next to a vacancy of Ge in rutile GeO₂"], "method": "Every value is calculated by DFT, and not measured, in the plane-wave PAW program VASP 6.6.1. The cell has 144 sites, on a lattice from r²SCAN in our DFT code, with one mean-value k-point, a cutoff of 410 eV, a finer grid for the density than usual and the PAW files Ge_d_GW, H and O. The start is the lowest state of this charge in an earlier search of many sites, shapes and spins, in r²SCAN and HSE06. Its relaxation is in the meta-GGA r²SCAN, as a closed shell. That state's bonds, charges and core levels are used to choose at most three atoms, within 5.5 Å of the defect. On that structure, r²SCAN, the screened hybrid HSE06 and the GGA PBEsol give each one's binding energy as the difference of two total energies (ΔSCF), without and with a whole core hole. Its electron leaves the cell, the valence electrons relax, and the atoms and the other core electrons are held. The hole has no spin, and there is no spin–orbit coupling. Such an energy holds a constant of the PAW file, so only its shift is given, from a reference in the same supercell. Our own code aligns each cell with the perfect one by its far atoms' core levels, and takes out the potential of a charged defect's images, as Kumagai and Oba's point charges (Phys. Rev. B 89, 195205) in the crystal's calculated static permittivity. Bader charges are from critic2, with the smooth valence density summed in the whole density's basins, so they can differ from all-electron ones. The warm-ups start from neutral atoms' density, which in a charged cell draws a harmless warning from VASP's mixer (BRMIX).", "definitions": "A positive shift is to a higher binding energy. It's that between two peaks of one sample, with one Fermi level, in the limit of few defects. A defect that moves the Fermi level also moves all the peaks together, which isn't counted. A charged defect's own potential is counted, with no screening by free carriers or by a nearby defect of the other sign. The initial-state part is from the Kohn–Sham core level in the ground state, and the screening part is the rest, which is negative where the electrons screen the hole better than at the reference. The final state is the one that an SCF with a closed shell reached, and there are no satellites, widths or intensities. Few atoms lie beside a dilute defect, so a shift doesn't show that its peak could be seen. A small v is a vacancy.", "lab_check": "This method missed its lab check, whose mark was a mean miss of 25%. On 36 shifts of a host's atom with one or two known bonds changed, r²SCAN's mean miss was 0.63 eV, or 56% of the measured shifts' mean size (59% in HSE06 and 52% in PBEsol). Of the 34 that were measured at 0.3 eV or more, it gave 33 the right sign and 1 almost no shift, but it gave the smaller shift of Si–H in silicon the wrong sign. All are lines of O, C, Si, Ge or As, so no metal's line was checked, and none was measured at a lone defect in a bulk crystal. They are of the same bond at a surface, at an interface or in a film, where its strain, screening and charge differ. Our shift was too large in 13 of the 14 where our defect was charged (mostly O–H), and too small in 15 of the 22 where it was neutral. On 6 shifts between two forms of a guest, mostly in heavily doped or implanted samples, r²SCAN's mean miss was 2.55 eV (89%), with every sign right. Most of that miss is from two shifts in SiO₂ between forms of opposite charge, which it made about 2.5 times too large.", "known_error": "In our tests in r²SCAN, a cell about twice as large moved 35 shifts at 16 charged defects by a mean 0.02 eV (1.5% of their mean size) and at most 0.08, and 12 shifts at 6 neutral ones by a mean 0.04 eV (6%) and at most 0.15, at a deep defect in silicon. A cutoff of 600 eV with harder PAW files for the light elements moved 20 shifts by a mean 0.01 eV (0.7%). Like atoms' core levels in the perfect cells differ by up to 0.04 eV, and mostly by under 0.01, so a shift of under 0.1 eV means little. Searching 61 defects again, with three times the random moves, found a lower state at 7 of their 183 stable charges (4%).", "notes": ["H has no core level."], "lines": [{"line": "O 1s", "atom": "O2", "which": "an O that is bonded to H, and is on or near a site of its own, 1.0 Å from the nearest part of the defect", "neighbours_in_r²SCAN": "1 H at 0.99 Å and 2 Ge at 1.88 to 1.89 Å", "Bader_charge_in_r²SCAN_e": -1.32, "against": "the line of O in the perfect crystal", "shift_eV": {"r²SCAN": -0.1, "HSE06": -0.13, "PBEsol": -0.15}, "agreement_between_methods": "The three methods don't settle the sign, as at least one is within 0.1 eV of zero. They span 0.05 eV, or 39% of their mean size.", "parts_in_r²SCAN_eV": {"initial_state": -0.66, "screening": 0.56}, "alignment_and_images_included_in_r²SCAN_eV": -0.91, "reference_sites_in_r²SCAN": [{"neighbours": "3 Ge at 1.88 to 1.91 Å", "Bader_charge_e": -1.29}]}, {"line": "O 1s", "atom": "O4", "which": "of the O at and around the defect, the one with the largest initial-state shift, which is on or near a site of its own, 2.0 Å from the nearest part of the defect", "neighbours_in_r²SCAN": "2 Ge at 1.76 Å", "Bader_charge_in_r²SCAN_e": -1.27, "against": "the line of O in the perfect crystal", "shift_eV": {"r²SCAN": -2.6, "HSE06": -2.64, "PBEsol": -2.49}, "agreement_between_methods": "The three methods agree on the sign. They span 0.15 eV, or 6% of their mean size.", "parts_in_r²SCAN_eV": {"initial_state": -2.79, "screening": 0.19}, "alignment_and_images_included_in_r²SCAN_eV": -0.89, "reference_sites_in_r²SCAN": [{"neighbours": "3 Ge at 1.88 to 1.91 Å", "Bader_charge_e": -1.29}]}, {"line": "Ge 2p", "atom": "Ge12", "which": "of the Ge at and around the defect, the one with the largest initial-state shift, which is on or near a site of its own, 2.7 Å from the nearest part of the defect", "neighbours_in_r²SCAN": "6 O at 1.76 to 2.00 Å", "Bader_charge_in_r²SCAN_e": 2.58, "against": "the line of Ge in the perfect crystal", "shift_eV": {"r²SCAN": -1.52, "HSE06": -1.53, "PBEsol": -1.45}, "agreement_between_methods": "The three methods agree on the sign. They span 0.08 eV, or 5% of their mean size.", "parts_in_r²SCAN_eV": {"initial_state": -1.53, "screening": 0.01}, "alignment_and_images_included_in_r²SCAN_eV": -0.87, "reference_sites_in_r²SCAN": [{"neighbours": "6 O at 1.88 to 1.91 Å", "Bader_charge_e": 2.58}]}], "structure_in_r²SCAN": {"shape": "One H lies between the sites, with 1 O at 0.99 Å. A 6-fold site of Ge is empty, 1.01 Å from the H.", "largest_force_eV_per_Å": 0.03, "triplet_above_the_closed_shell_at_this_structure_and_k_point_eV": 3.0, "nearest_and_most_shifted_atoms": {"columns": "atom, x, y and z (Å from the defect's middle), Bader charge (e), and initial-state shift (eV; Ge 2p and O 1s) from its own site in the perfect crystal, or for one of the defect's own atoms from its reference", "rows": ["H1 0.288 0.306 0.279 +0.71 –", "O2 0.604 0.589 1.175 -1.32 -0.66", "O3 0.625 0.608 -1.737 -1.28 -2.54", "O4 -1.190 -1.209 -1.772 -1.27 -2.79", "O5 -1.190 -1.207 1.221 -1.27 -2.56", "O6 -1.678 1.103 -0.268 -1.22 -2.30", "O7 1.120 -1.698 -0.269 -1.22 -2.32", "Ge8 -0.343 -0.362 2.504 +2.58 -1.09", "Ge9 1.938 1.921 1.147 +2.58 -0.69", "O10 1.090 2.793 -0.274 -1.30 -0.80", "O11 2.811 1.072 -0.274 -1.30 -0.80", "Ge12 -0.282 -0.301 -2.975 +2.58 -1.53", "Ge13 1.878 1.860 -1.731 +2.56 -1.08", "O14 -1.636 1.053 2.583 -1.30 -0.87", "O15 1.071 -1.653 2.582 -1.30 -0.86", "Ge16 -2.483 1.881 1.117 +2.56 -1.09", "Ge17 -2.431 -2.450 -1.719 +2.57 -1.17", "Ge18 -2.440 -2.458 1.157 +2.57 -1.11"]}, "primitive_cell_Å": ["0.0000 0.0000 2.8701", "4.4116 0.0000 0.0000", "0.0000 4.4116 0.0000"], "supercell_matrix": [[3, 0, 2], [-3, 2, 0], [-3, 0, 2]], "nearest_image_Å": 12.3}, "run_times": ["r²SCAN relaxation in VASP, with core levels and a triplet's single point (144 atoms): 1,521 s on 16 vCPUs (AMD EPYC).", "r²SCAN relaxation of the perfect cell in VASP, with core levels (144 atoms): 446 s on 16 vCPUs (AMD EPYC).", "r²SCAN single point in VASP, and its Bader charges in critic2, 2 runs (144 atoms): 335 to 471 s each on 16 vCPUs (AMD EPYC, Intel Xeon).", "r²SCAN single points without a core hole and with each, in VASP, from a semilocal warm-up, 3 runs (144 atoms): 334 to 890 s each on 16 vCPUs (AMD EPYC, Intel Xeon).", "HSE06 single point without a core hole, in VASP, from a semilocal warm-up, 2 runs (144 atoms): 1,291 to 1,687 s each on 16 vCPUs (AMD EPYC).", "HSE06 single point with a core hole, in VASP, from a semilocal warm-up, 5 runs (144 atoms): 765 to 1,330 s each on 16 vCPUs (AMD EPYC, Intel Xeon).", "PBEsol single points without a core hole and with each, in VASP, from a semilocal warm-up, 3 runs (144 atoms): 226 to 499 s each on 16 vCPUs (AMD EPYC, Intel Xeon).", "PBEsol single point without a core hole, in VASP, from a semilocal warm-up (144 atoms): 263 s on 16 vCPUs (AMD EPYC)."]}